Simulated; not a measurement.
{"material": "amorphous Zn₄₁In₂₈Sn₂₄W₇ oxide", "nominal_atomic_percent": {"In": 11.11, "O": 60.32, "Sn": 9.52, "W": 2.78, "Zn": 16.27}, "how_its_cells_were_made": "The learned potential PET-MAD-S 1.6 cooled 6 melts of about 99 atoms (starting temperature 3100 to 3600 K) at 73 to 200 K/ps, with its pressure corrected to DFT's, to 45% of their starting temperature, and then to 300 K in a few ps. VASP, in r²SCAN+rVV10 without spin, then relaxed each glass's atoms and volume at 0 K. Springs kept the hot anions from pairing. So fast a quench leaves more disorder than a real glass has, and the composition may really crystallise or unmix.", "cell": "Number 2 of 6. One cell's values scatter about the glass's.", "atoms_in_the_cell": {"In": 12, "O": 60, "Sn": 10, "W": 2, "Zn": 16}, "structure": {"method": "A learned potential's quench, last relaxed in r²SCAN+rVV10 by our DFT code.", "cubic_cell_side_angstrom": 10.877, "positions_angstrom": {"In": [[1.63, 10.08, 7.46], [3.88, 10.46, 3.89], [6.21, 2.17, 3.06], [2.77, 7.8, 5.29], [4.39, 7.71, 9.16], [5.66, 2.53, 6.23], [3.42, 4.92, 1.43], [8.16, 3.75, 1.21], [7.59, 5.43, 8.91], [6.79, 8.72, 3.75], [0.29, 5.01, 3.6], [10.57, 5.92, 7.06]], "O": [[6.24, 3.58, 8.45], [2.36, 2.93, 1.23], [3.08, 5.49, 10.29], [5.71, 6.11, 9.7], [10.64, 7.54, 0.75], [1.71, 3.88, 4.58], [8.76, 8.71, 3.32], [4.83, 1.42, 4.42], [6.35, 0.92, 7.34], [4.9, 3.57, 0.34], [9.37, 7.55, 6.22], [4.79, 1.15, 1.42], [8.63, 2.41, 9.98], [7.7, 1.81, 1.71], [0.06, 4.01, 10.25], [2.87, 8.47, 3.24], [5.8, 8.71, 7.98], [1.46, 6.35, 6.04], [7.52, 1.84, 4.95], [0.34, 9.84, 3.25], [3.89, 5.39, 7.72], [5.0, 6.36, 1.94], [0.43, 9.75, 9.12], [1.11, 9.09, 5.71], [4.25, 3.81, 3.09], [1.14, 0.92, 5.98], [2.67, 0.53, 10.71], [6.96, 4.16, 2.86], [6.69, 0.11, 10.16], [1.13, 4.14, 7.6], [10.1, 4.4, 1.89], [0.23, 6.48, 9.13], [2.23, 8.44, 0.62], [8.22, 7.62, 9.03], [2.54, 8.18, 8.44], [9.44, 10.08, 0.07], [8.45, 10.01, 7.92], [4.9, 8.58, 0.04], [10.87, 1.21, 1.02], [8.09, 5.49, 0.1], [3.53, 2.63, 9.38], [2.23, 0.85, 3.55], [7.39, 8.51, 0.79], [3.56, 2.93, 6.35], [0.74, 1.58, 8.73], [7.11, 6.31, 6.97], [9.68, 4.79, 5.16], [6.16, 4.37, 5.42], [5.36, 9.66, 2.65], [9.22, 2.02, 7.02], [1.76, 5.87, 2.2], [9.25, 4.62, 8.0], [0.1, 7.13, 3.74], [3.34, 0.25, 7.69], [7.21, 9.55, 5.63], [3.98, 6.01, 5.07], [6.74, 6.74, 4.26], [9.76, 10.62, 5.25], [4.2, 9.29, 5.56], [10.48, 2.0, 3.91]], "Sn": [[8.14, 0.42, 6.35], [1.09, 8.08, 9.9], [10.18, 8.68, 4.75], [7.92, 9.43, 9.86], [7.63, 8.25, 7.17], [4.61, 4.39, 9.38], [10.13, 2.9, 8.65], [1.2, 7.85, 2.23], [2.57, 4.69, 6.22], [5.48, 5.3, 3.66]], "W": [[0.53, 0.57, 4.34], [3.57, 1.95, 0.31]], "Zn": [[4.95, 10.27, 7.17], [5.68, 10.25, 0.75], [0.61, 0.39, 10.32], [2.44, 1.98, 7.79], [9.0, 0.97, 0.65], [6.95, 1.78, 9.13], [7.95, 5.58, 5.27], [3.13, 2.59, 4.18], [6.44, 6.86, 0.55], [0.35, 3.02, 1.05], [10.11, 5.71, 0.13], [1.53, 4.92, 9.36], [4.07, 8.16, 1.69], [9.22, 8.75, 1.49], [9.17, 2.93, 5.25], [5.34, 5.84, 6.53]]}}, "density": {"method": "The volume that VASP's r²SCAN+rVV10 gave after the learned potential's quench.", "known_error": "It was 4% from the measured density (root mean square) in 45 oxide glasses and dense films.", "g_per_cm3": 6.37}, "thermal_conductivity": {"method": "Calculated by the harmonic theory of Allen and Feldman, in r²SCAN+rVV10 without spin, by our plane-wave PAW DFT code. That relaxed the cell's atoms again at its volume, to 0.003 eV/Å, and found its force constants by perturbation theory, at 500 eV and Γ. They were interpolated to 4×4×4 wavevectors, with the long-ranged forces of the Born charges. A mode's diffusivity sums its couplings to the others by the heat flux, and we gave that sum's delta function a Gaussian's standard deviation of 0.96 meV, which is four spacings of the lower half of the modes. The modes have Bose–Einstein statistics, and the structure is frozen at every temperature. Anharmonicity, the long free paths of sound waves, any electrons' heat and a film's interfaces are left out.", "known_error": "It usually reads low, and it failed its check on films. For about 55 bulk oxide glasses at room temperature, it gave a median 0.8 of the measured value, and 0.65 to 1.1 for eight in ten. About a quarter of those were measured as diffusivities, which we multiplied by our own heat capacities. For 19 oxide and nitride films the median was 0.8 too, but that range was 0.5 to 1.6, and it predicted the changes between one laboratory's films no better than assuming none. In–Zn and In–Ga–Zn oxides read 0.45 to 0.75, and no oxide of Hf or Zr could be checked. Other temperatures are nearly unchecked, and the cold values can be much lower still, as Si₃N₄'s was at 100 K.", "at_300_k_w_per_m_k": 0.714, "along_x_y_and_z_at_300_k_w_per_m_k": [0.73, 0.741, 0.673], "by_temperature_w_per_m_k": {"100 K": 0.418, "150 K": 0.536, "200 K": 0.618, "250 K": 0.675, "300 K": 0.714, "400 K": 0.763, "500 K": 0.79, "600 K": 0.806}}, "dielectric_response": {"method": "Perturbation theory in r²SCAN+rVV10 by our DFT code, on a shifted 2×2×2 mesh, with the ions' part from the harmonic modes at Γ. One soft mode can dominate that part in a cell.", "known_error": "These weren't themselves checked against measurements. In 356 oxide cells both constants were a median 2% above those of a method in VASP, whose static constant erred by about 25% against measured oxides. That one was 1.6 to 1.8 times too high for five of nine films with much La or Zr, and only 0.4 to 0.6 of the four highest measured constants, those of Nb₂O₅, SrTa₂O₆, LaLuO₃ and a bismuth borate.", "electronic_dielectric_constant": 4.25, "static_dielectric_constant": 17.4, "mean_born_charges_e": {"In": 3.29, "O": -2.06, "Sn": 3.95, "W": 5.18, "Zn": 2.16}}, "notes_on_the_results": {"remarks": ["1 of the 6 melts showed Bragg peaks at first, and ended amorphous only when cooled again, faster."]}, "run_times": ["r²SCAN+rVV10 relaxation, perturbation theory with a field and Allen–Feldman sums in our DFT code (100 atoms): 774 s on 16 vCPUs (AMD EPYC)."]}